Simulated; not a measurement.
{"formula": "CuInS2", "space_group": "P-4m2", "property": "barrier to an ion's migration", "of": {"ion": "Cu", "charge": 1, "mechanism": "vacancy", "path": "the easiest"}, "method": {"name": "HSE06 in a supercell, on paths from nudged elastic bands in the learned potential PET-MAD", "program": "The DFT code, with UPET 0.3.1 and ASE 3.30 for the paths", "known_error": "In our tests on 21 barriers of charged defects in insulators, nearly all of them vacancies, HSE06 missed the measured one by 0.16 eV on average and was too low in 17, where r²SCAN missed by 0.13 eV."}, "notes": ["The barrier is the least energy, above the lowest form of one isolated vacancy, at which the hops that were found join into an endless path. The energy to make the vacancy, its binding to other defects, and zero-point motion are left out.", "The supercell has 64 atoms and repeats every 11.1 Å, with the crystal's lattice held. The vacancy is made by removing Cu⁺, against a uniform background charge, so no polaron goes with it. The lattice is r²SCAN's, and HSE06's own could give another barrier. The potential has no notion of charge, so its own energies may be those of another charge.", "The potential's own values and the size corrections come from structures that the learned potential PET-MAD relaxed and DFT didn't. The potential was trained on r²SCAN, and has no notion of charge.", "Each energy has its own size correction, for the strain between the defect and its periodic copies, which the potential finds in a cell of 320 atoms.", "HSE06 samples the supercell's whole zone with a mesh of 9 k-points.", "The search follows a limited number of forms and hops, and can miss a lower path.", "Fixed settings of the search for hops, unless a run says otherwise: BFGS relaxes the defect's forms to 0.015 eV/Å or for 150 steps, whichever comes first. A band starts with 5 to 9 images between its ends, and has springs of 1 eV/Å² and the improved tangent. FIRE moves it to 0.3 eV/Å or for 25 steps, and then, with its top image climbing and looser limits for the others, to 0.04 eV/Å or for 80 steps. A band that passes a resting place is split there. A top image that hasn't settled is then moved on its own, by BFGS. A hop is given up if its ends relax to other places, if over 0.12 eV/Å is left on its top image, or if an atom jumps over 2.2 Å between images. In a larger cell BFGS relaxes each form and saddle to 0.01 eV/Å or for 110 steps, with a saddle kept from moving along its band. Any band still running 120 minutes into the search is stopped, and so is any relaxation at 180 minutes.", "Fixed settings of DFT's correction of a hop: it takes up to 10 quasi-Newton steps, which start from the potential's force constants and move no atom over 0.2 Å. They end once the next is predicted to change the energy by under 0.02 eV, or 0.06 after the last that is allowed, and that change is added. A saddle whose first forces reach 0.15 eV/Å (rms) is also tested by a step off it, if any step is left. HSE06 takes its own such steps after the semilocal functional's, from that one's geometry and force constants wherever it has settled the cell.", "The remaining notes are on the crystal's structure and ground state.", "r²SCAN puts Cu's and Ag's filled d levels too high, so such a compound's gap is typically 0.6 to 1.1 eV too narrow, and can close."], "values": {"barrier_eV": 1.2, "path_crosses_the_crystal": "in the ab plane", "hops_calculated_in_DFT": [{"between": "two Cu sites", "length_Å": 3.93, "direction": "along a", "saddle_above_the_lowest_form_eV": 1.2}, {"between": "two Cu sites", "length_Å": 5.49, "direction": "along c", "saddle_above_the_lowest_form_eV": 1.33}, {"between": "two Cu sites", "length_Å": 5.56, "direction": "along ⟨110⟩", "saddle_above_the_lowest_form_eV": 1.44}], "neighbours_of_the_moving_ion": {"at_the_limiting_saddle": "3 S at 2.19 to 2.40 Å and 1 In at 2.83 Å", "nearest_other_atom_there": "S at 3.24 Å", "nearest_S_there_had_they_not_moved": "1.90 to 2.48 Å", "nearest_S_when_it_is_on_its_lattice_site": "4 at 2.31 Å"}, "size_correction_in_the_barrier_eV": -0.03, "by_the_learned_potential_alone": {"barrier_eV": 1.14, "energies_along_the_limiting_hop_without_size_correction_eV": [0.0, 0.17, 0.58, 1.06, 1.18, 1.06, 0.57, 0.18, 0.0], "limiting_hop_bows_by_Å": 1.0}}, "structure": {"cell": {"a": 3.932, "c": 5.49}, "sites": [["Cu", "1a", 0, 0, 0], ["In", "1c", 0.5, 0.5, 0.5], ["S", "2g", 0, 0.5, 0.2222]], "relaxed_in": "r²SCAN", "starting_structure": "a calculated one from the Open Quantum Materials Database"}, "ground_state": {"method": "r²SCAN", "program": "dft", "energy_above_hull_meV_per_atom": 0, "magnetic_order": "none"}, "notes_on_the_results": {"notes": ["For comparison, r²SCAN by the DFT code puts the limiting saddle 1.20 eV above the same form of the vacancy, with the same correction for the cell's size, where HSE06 has 1.20. The semilocal functional's forces were already small for the vacancy and the saddle, which it left as the potential had relaxed them.", "On the vacancy as the potential had relaxed it, HSE06 found forces of 0.26 eV/Å (rms), and took 1 step, which moved atoms by up to 0.04 Å. On the saddle as the potential had relaxed it, HSE06 found forces of 0.26 eV/Å (rms), and took 1 step, which moved atoms by up to 0.14 Å.", "HSE06's barrier was sought only for the easiest path. In the semilocal functional, the easiest path takes 1.20 eV, and joining hops into one network in all three directions takes 1.39 eV, by a calculation that rests partly on structures which only the potential relaxed.", "In the supercell the potential has 1.18 eV for the saddle that limits its own easiest path, and on the same structures, with no atom moved, a second potential, PET-OMat, has 1.22 eV."]}, "run_times": {"this_property": ["HSE06 single point (4 atoms, 108 k-points): 8 s on 16 vCPUs (Intel Xeon).", "HSE06 single point, 12 runs (63 atoms, 9 k-points, charged cell): 62 s to 7.6 min each on 32 vCPUs, summing to 26 min.", "r²SCAN single point, 2 runs: 3 s (4 atoms, 108 k-points) and 54 s (63 atoms, 9 k-points, charged cell) on 4 vCPUs (AMD EPYC).", "r²SCAN single point, 3 runs (63 atoms, 9 k-points, charged cell): 17 to 23 s each on 16 vCPUs (AMD EPYC), summing to 58 s.", "The learned potential PET-MAD, relaxations and nudged elastic bands for a vacancy's hops (63 atoms, at least 3 paths, minima and saddles relaxed again with 319 atoms): 1.7 min on 16 vCPUs (AMD EPYC).", "The learned potential PET-MAD, finite-difference Hessian to precondition DFT's steps, 4 runs (63 atoms): 37 to 45 s each on 4 vCPUs (AMD EPYC), summing to 2.7 min.", "Together these used 15 vCPU-hours."]}}